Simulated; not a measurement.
{"formula": "KAg2AsBr6", "space_group": "R3", "property": "spin–orbit splittings at the band edges", "method": {"name": "r²SCAN with spin–orbit coupling", "program": "dft", "known_error": "In our tests on 11 semiconductors with no atom heavier than tellurium, r²SCAN's split-off energies were typically 5% under the measured ones (in Carrier and Wei, arXiv:cond-mat/0403409), while its gaps are usually too narrow, and its spin splittings have had only one test against measurement (Sakano et al., arXiv:1205.3005)."}, "notes": ["The bands, and so the gap, were made self-consistent with spin–orbit coupling, with no atom moved.", "Coordinates of k are in the reciprocal axes of the conventional cell.", "The remaining notes are on the crystal's structure and ground state.", "r²SCAN+rVV10 puts Cu's and Ag's filled d levels too high, so such a compound's gap is typically 1 to 2 eV too narrow, and can close."], "caution": "The crystal's structure or ground state is in some doubt; see the notes after the results.", "values": {"r²SCAN_gap_without_the_coupling_eV": 2.2, "r²SCAN_gap_with_the_coupling_eV": 2.17, "valence_top_at": "near k = (0, 0.47, 0.9)", "conduction_bottom_at": "near k = (0, 0.01, 0.01)", "valence_spin_splitting_meV": 4, "valence_spin_splitting_coefficient_α_eV_Å": 0.09, "conduction_spin_splitting_meV": 4, "conduction_spin_splitting_coefficient_α_eV_Å": 0.15}, "structure": {"cell": {"a": 7.181, "c": 19.732}, "sites": [["K", "3a", 0, 0, 0], ["Ag", "3a", 0, 0, 0.1811], ["Ag", "3a", 0, 0, 0.7137], ["As", "3a", 0, 0, 0.5238], ["Br", "9b", 0.0149, 0.3518, 0.1116], ["Br", "9b", 0.0795, 0.7279, 0.2693]], "relaxed_in": "r²SCAN+rVV10", "starting_structure": "a calculated one from the Alexandria database"}, "ground_state": {"method": "r²SCAN+rVV10", "program": "dft", "energy_above_hull_meV_per_atom": 56, "magnetic_order": "none"}, "notes_on_the_results": {"notes": ["Without the coupling, neither edge is a threefold level that lies clear of the other bands, so no split-off energy is given.", "Spins at the valence edge: the band's two branches lie 3.6 meV apart. The edge lies 0.042 Å⁻¹ from the zone-boundary point k = (0, 0.5, 1), where time reversal makes them meet, and under 1 meV higher than the band there. Near that point they part by 2αk, with a linear coefficient α of 0.09 eV Å along [3 −3 2], under 0.05 roughly along [2 3 0], and next to nothing at right angles to both. The edge was found in a direction in which α is under 0.05 eV Å. The spins turn the opposite way to k as k goes round the point, in Dresselhaus's pattern. Their component along any one axis makes up at most 86% of their squared length, with each direction of k weighted by its splitting squared. The points that are equivalent to it, or nearly, have other axes, and over them all the share is 44%. Rashba's pattern makes up 9% of the spins' squared length, with the same weights.", "Spins at the conduction edge: the band's two branches lie 4.2 meV apart. The edge lies 0.014 Å⁻¹ from Γ, where time reversal makes them meet, and under 1 meV lower than the band there. Near Γ they part by 2αk, with a linear coefficient α of 0.15 eV Å across [0 0 1] and next to nothing along it. The spins circle round the point at right angles to k, in Rashba's pattern. Their component along any one axis makes up at most 49% of their squared length, with each direction of k weighted by its splitting squared. Rashba's pattern makes up 91% of the spins' squared length, with the same weights.", "The remaining notes are on the crystal's structure and ground state.", "The crystal's relaxation moved far from the starting structure."]}, "run_times": {"this_property": ["r²SCAN single point, 2 runs (10 atoms): 10 s (50 k-points) and 24 s (162 k-points) on 4 vCPUs (Intel Xeon).", "r²SCAN single point with band energies, 3 runs (10 atoms, 50 k-points): from 10 s (bands at 10 k-points) to 31 s (bands at 41 k-points) on 4 vCPUs (Intel Xeon), summing to 55 s.", "r²SCAN+SOC single point with band energies (10 atoms, 50 k-points, with a search for the band edges over many further k-points): 14 s on 16 vCPUs (AMD EPYC).", "Together these used 9.7 vCPU-minutes."]}}